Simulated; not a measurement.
{"formula": "CaNb2O6", "space_group": "Pbcn", "property": "relaxed structure and ground state", "method": {"name": "BEEF-vdW", "program": "VASP 6.6.1", "in_general": "The crystal is relaxed with density functional theory in VASP, a plane-wave PAW code, using BEEF-vdW, a nonlocal van der Waals functional that was trained on molecules, solids and surfaces, with spin. DFT starts from a learned potential's guess (PET-MAD or PET-OMat) where that lies near the starting structure, and from the starting structure too where the guess goes far. A few collinear magnetic orders are tried wherever a moment survives, and the relaxation keeps the starting symmetry unless such an order lowers it. All this is at 0 K, for perfectly ordered crystals, without zero-point energy, spin–orbit coupling or a Hubbard U. VASP gives the energies, forces and stresses, and our own optimiser moves the atoms and the cell, with the stress corrected for the finite cutoff."}, "values": {"volume_Å3_per_atom": 13.15, "density_g_per_cm3": 4.52, "formation_energy_eV_per_atom": -2.901, "band_gap_eV": 3.83, "least_direct_gap_eV": 3.88, "magnetic_order": "none"}, "structure": {"cell": {"a": 15.123, "b": 5.948, "c": 5.264}, "sites": [["Ca", "4c", 0, 0.2157, 0.25], ["Nb", "8d", 0.1655, 0.3152, 0.7114], ["O", "8d", 0.0881, 0.1082, 0.6026], ["O", "8d", 0.102, 0.4258, 1.005], ["O", "8d", 0.2443, 0.3565, 0.3869]], "relaxed_in": "BEEF-vdW", "starting_structure": "a measured one from the Crystallography Open Database", "before_relaxation": {"space_group": "Pbcn", "cell": {"a": 14.926, "b": 5.752, "c": 5.204}, "sites": [["Ca", "4c", 0, 0.2244, 0.25], ["Nb", "8d", 0.1653, 0.3166, 0.7013], ["O", "8d", 0.0893, 0.0997, 0.596], ["O", "8d", 0.1003, 0.428, 0.9944], ["O", "8d", 0.2424, 0.3649, 0.3734]]}}, "measured": ["Measured at an unlisted temperature: a = 14.926 Å, b = 5.752 Å and c = 5.204 Å (Cummings and Simonsen, American Mineralogist 55, 90, 1970; COD 9000191). The relaxed volume is 6.0% larger. In the measured cell, the relaxed fractional coordinates put every atom within 0.09 Å of its measured place."], "notes_on_the_results": {"notes": ["Relaxed CaNb₂O₆: space group Pbcn, 36 atoms in the primitive cell, 13.15 Å³ per atom, 4.52 g/cm³", "Neighbours: Ca has 8 O (4 at 2.37, 2 at 2.47 and 2 at 2.95 Å). Nb has 6 O (5 at 1.79 to 2.12 and 1 at 2.47 Å) [NbO₆ octahedron, uneven bonds, angles 71 to 104°]. O1 has 1 Nb at 1.79 Å and 2 Ca at 2.37 and 2.47 Å. O2 has 2 Nb at 1.93 and 2.12 Å (116° apart) and 2 Ca at 2.37 and 2.95 Å. O3 has 3 Nb (1 at 1.94, 1 at 2.10 and 1 at 2.47 Å, the nearest two 137° apart). The shortest Nb–Nb distance is 3.43 Å, Ca–Nb 3.54 Å and Ca–Ca 3.68 Å.", "Formation energy: −2.901 eV per atom, from fcc Ca (space group Fm-3m), bcc Nb (space group Im-3m) and O₂ molecules.", "Magnetism: no moments survive from a start with parallel spins.", "Band gap (BEEF-vdW): 3.83 eV, indirect, from a point near k = (0, 0, 0.32) to Γ. The least direct gap is 3.88 eV, at Γ. Here k is in the reciprocal axes of the conventional cell."]}, "run_times": {"this_calculation": ["VASP, BEEF-vdW single point, 2 runs (36 atoms): 4.6 min (12 k-points, spin-polarised, light settings) and 35 min (50 k-points) on 32 vCPUs (AMD EPYC).", "The learned potential PET-OMat, finite-difference Hessian to precondition DFT's relaxation (36 atoms): 11 s on 4 vCPUs (AMD EPYC).", "VASP, BEEF-vdW relaxation (36 atoms, 12 k-points, 5 steps): 11 min on 32 vCPUs (Intel Xeon).", "VASP, BEEF-vdW single point with band energies (36 atoms, 24 k-points, bands at 70 k-points): 17 min on 32 vCPUs (AMD EPYC).", "Together these used 36 vCPU-hours."]}}